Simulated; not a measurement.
{"formula": "FeWO4", "space_group": "P2/c", "property": "relaxed structure and ground state", "method": {"name": "PBEsol", "program": "VASP 6.6.1", "in_general": "The crystal is relaxed with density functional theory in VASP, a plane-wave PAW code, using PBEsol, a GGA functional, with spin. DFT starts from a learned potential's guess (PET-MAD or PET-OMat) where that lies near the starting structure, and from the starting structure too where the guess goes far. A few collinear magnetic orders are tried wherever a moment survives, and the relaxation keeps the starting symmetry unless such an order lowers it. All this is at 0 K, for perfectly ordered crystals, without zero-point energy, spin–orbit coupling, a Hubbard U or long-range dispersion forces. VASP gives the energies, forces and stresses, and our own optimiser moves the atoms and the cell, with the stress corrected for the finite cutoff.", "caveats": ["The ground state's runs didn't search the filling of the open d or f shell, so a state of lower energy, perhaps with a gap, may have been missed."]}, "values": {"volume_Å3_per_atom": 10.75, "density_g_per_cm3": 7.82, "formation_energy_eV_per_atom": -1.811, "band_gap_eV": 0.0, "magnetic_order": "antiferromagnetic", "net_spin_moment_μB_per_formula_unit": 0.0, "largest_atomic_spin_moment_μB": 3.23}, "structure": {"cell": {"a": 4.646, "b": 5.647, "c": 4.918, "beta": 89.33}, "sites": [["Fe", "2e", 0, 0.1481, 0.25], ["W", "2f", 0.5, 0.6725, 0.25], ["O", "4g", 0.2418, 0.1271, 0.5983], ["O", "4g", 0.2784, 0.3868, 0.0755]], "relaxed_in": "PBEsol", "starting_structure": "a measured one from the Crystallography Open Database", "before_relaxation": {"space_group": "P2/c", "cell": {"a": 4.73, "b": 5.703, "c": 4.952, "beta": 90}, "sites": [["Fe", "2e", 0, 0.1744, 0.25], ["W", "2f", 0.5, 0.6799, 0.25], ["O", "4g", 0.2462, 0.1256, 0.6096], ["O", "4g", 0.2841, 0.395, 0.066]]}}, "measured": ["Measured at an unlisted temperature: a = 4.730 Å, b = 5.703 Å, c = 4.952 Å and β = 90.00° (Zeitschrift für Kristallographie 124, 192, 1967; COD 9008124). The relaxed volume is 3.4% smaller. In the measured cell, the relaxed fractional coordinates put every atom within 0.15 Å of its measured place."], "notes_on_the_results": {"notes": ["Relaxed FeWO₄: space group P2/c, 12 atoms in the primitive cell, 10.75 Å³ per atom, 7.82 g/cm³", "Neighbours: Fe has 6 O (4 at 2.05 and 2 at 2.06 Å) [FeO₆ octahedron, angles 82 to 98°]. W has 6 O (2 at 1.82, 2 at 1.92 and 2 at 2.10 Å) [WO₆ octahedron, uneven bonds, angles 78 to 103°]. O1 has 1 W at 1.82 Å and 2 Fe at 2.05 and 2.06 Å. O2 has 2 W at 1.92 and 2.10 Å and 1 Fe at 2.05 Å. The shortest Fe–Fe distance is 2.97 Å, W–W 3.14 Å and Fe–W 3.51 Å.", "Formation energy: −1.811 eV per atom, from hcp Fe (space group P6_3/mmc, antiferromagnetic in PBEsol, unlike the real metal; PBEsol puts this form 36 meV per atom lower than bcc Fe), bcc W (space group Im-3m) and O₂ molecules.", "Magnetism: antiferromagnetic, with no net moment. Spins are parallel out to 2.97 Å, and opposed in all of the Fe–Fe pairs at 4.65 Å and in none at 4.67 Å. The spins form alternating (100) layers, 4.6 Å apart. The moments within atomic spheres, whose radii are about 0.4 of each atom's shortest bond and so grow with it, are Fe ±3.23, O1 ±0.05 μB.", "This is the lowest state found from 13 collinear starts. On the structure relaxed from parallel spins, rougher runs with fewer k-points give the states these energies in meV per Fe, by the share of Fe–Fe pairs that are opposed: this order (none at 3.00 Å, half at 4.65 Å, all at 5.51 Å and none at 5.66 Å), −14.7; none at 3.00 Å, all at 4.65 Å, all at 5.51 Å and all at 5.66 Å, −7.5; none at 3.00 Å, half at 4.65 Å, none at 5.51 Å and all at 5.66 Å, −3.4; parallel, 0; all at 3.00 Å, half at 4.65 Å, all at 5.51 Å and none at 5.66 Å, +94. With each relaxed and with the full k-points, this state lies 16.6 meV per Fe below parallel spins. The list leaves out further states, from +34 up.", "Band gap (PBEsol): none, or under 0.05 eV, as the valence and conduction bands touch or nearly do. The density of states at the Fermi level, averaged over about 0.1 eV, is 0.32 per eV per atom."]}, "run_times": {"this_calculation": ["VASP, PBEsol single point, 9 runs (12 atoms): from 52 s (36 k-points, spin-polarised, light settings) to 7.6 min (120 k-points, spin-polarised, light settings) on 16 vCPUs, summing to 33 min.", "VASP, PBEsol single point, 13 runs (24 atoms, spin-polarised): from 96 s to 9.3 min (both of those: 60 k-points, light settings) on 32 vCPUs, summing to 57 min.", "The learned potential PET-OMat, finite-difference Hessian to precondition DFT's relaxation, 6 runs: from 9 s to 11 s (both of those: 12 atoms) on 4 vCPUs (AMD EPYC), summing to 60 s.", "VASP, PBEsol relaxation, 3 runs (12 atoms): from 4.2 min (160 k-points, 3 steps) to 12 min (144 k-points, 9 steps) on 16 vCPUs, summing to 28 min.", "VASP, PBEsol relaxation, 3 runs (24 atoms, spin-polarised, 4 steps): from 12 min (72 k-points) to 23 min (80 k-points) on 32 vCPUs, summing to 54 min.", "VASP, PBEsol single point with band energies (24 atoms, 180 k-points, bands at 162 k-points, spin-polarised): 15 min on 32 vCPUs (AMD EPYC).", "Together these used 83 vCPU-hours."]}}